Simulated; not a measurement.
{"formula": "La3MoN5", "space_group": "I4/mcm", "property": "relaxed structure and formation energy", "method": {"name": "r²SCAN", "program": "dft", "known_error": "On compounds other than oxides and halides in our tests, it missed measured formation enthalpies by 0.06 eV per atom and volumes by 1.6% on average. Its competing phases and elements may have used any of our builds. Put on one zero, their energies agreed within 0.13 meV per atom in nine of ten, but about one magnetic run in fifty ended in another state."}, "notes": ["The hull is built from a list of measured and predicted phases of these elements, in the same method. Most of those were relaxed by a learned potential and then loosely by DFT, which in a few left the potential's cell as it was.", "In our tests the cohesive energies of 22 transition metals missed by 0.4 eV per atom on average, and a compound carries its elements' errors in proportion.", "A label such as La1 counts that element's sites, in the structure's order.", "The formation energy is relative to double hcp La, bcc Mo and N₂ molecules.", "Our list of phases has no other structure of this formula, so none was compared."], "caution": "Some of these results are doubtful; see the notes after them.", "values": {"formation_energy_eV_per_atom": -1.394, "energy_above_hull_meV_per_atom": 12, "cohesive_energy_eV_per_atom": 5.99, "band_gap_eV": 1.0, "gap_is_direct": false, "least_direct_gap_eV": 1.04, "density_g_per_cm3": 6.85, "volume_Å3_per_atom": 15.69, "magnetic_order": "none", "dimensions_of_bonding": 3, "is_polar": false, "nearest_neighbours_Å": {"Mo–N": 1.85, "La–N": 2.48}, "neighbours": {"La1": "10 N (8 at 2.88 and 2 at 2.93 Å), 4 Mo at 3.47 Å and 8 La at 3.89 Å", "La2": "8 N (2 at 2.48, 2 at 2.55 and 4 at 2.91 Å), 2 Mo at 3.42 Å and 9 La (1 at 3.50, 4 at 3.61 and 4 at 3.89 Å)", "Mo": "4 N at 1.85 Å and 8 La (4 at 3.42 and 4 at 3.47 Å) [MoN₄ tetrahedron, angles 105 to 112°]", "N1": "6 La (4 at 2.55 and 2 at 2.93 Å)", "N2": "1 Mo at 1.85 Å and 5 La (1 at 2.48, 2 at 2.88 and 2 at 2.91 Å)"}, "lowest_mixture_of_other_formulas": [{"formula": "La2MoN4", "space_group": "P2_1/c", "share_of_atoms": 0.778, "formation_energy_eV_per_atom": -1.37, "structure_is_by_analogy": true}, {"formula": "LaN", "space_group": "I4mm", "share_of_atoms": 0.222, "formation_energy_eV_per_atom": -1.531, "structure_is_from": "our own calculations"}], "energy_above_that_mixture_meV_per_atom": 12}, "structure": {"cell": {"a": 6.937, "c": 11.738}, "sites": [["La", "4a", 0, 0, 0.25], ["La", "8h", 0.1783, 0.6783, 0], ["Mo", "4b", 0, 0.5, 0.25], ["N", "4c", 0, 0, 0], ["N", "16l", 0.149, 0.649, 0.3462]], "relaxed_in": "r²SCAN", "before_relaxation": {"source": "a calculated one from the Open Quantum Materials Database", "space_group": "I4/mcm", "cell": {"a": 6.903, "c": 11.739}, "sites": [["La", "4a", 0, 0, 0.25], ["La", "8h", 0.177, 0.677, 0], ["Mo", "4b", 0, 0.5, 0.25], ["N", "4c", 0, 0, 0], ["N", "16l", 0.1512, 0.6512, 0.3469]]}}, "notes_on_the_results": {"notes": ["A learned potential took the relaxation's first steps, and DFT finished it. Its relaxation looked for no distortion of lower symmetry, except any that an order of spins or orbitals brings. A separate calculation of its harmonic phonons, in the same method, gave an imaginary mode. That may mean that the crystal would distort at 0 K. These values are for the structure as given.", "Through its 10 N, La1 shares faces with 8 La, edges with 4 La and 4 Mo, and corners with 10 La. Through its 8 N, La2 shares faces with 9 La, edges with 2 Mo, and corners with 6 La and 2 Mo. Through its 4 N, Mo shares edges with 8 La, and corners with 4 La.", "The LaN in the mixture lies 12 meV per atom below a measured form, which is in space group Fm-3m (COD 1537959).", "The relaxed crystal is itself among the listed phases, one from OQMD.", "No moments survive from a start with parallel spins.", "The band gap is indirect, from the zone-boundary point k = (0, 0, 1) to a point near k = (0, 0, 0.44). At their nearest, the two edges' k-points lie 0.30 Å⁻¹ apart. The least direct gap lies at a point near k = (0, 0, 0.5). Here k is in the reciprocal axes of the conventional cell.", "At its size, the gap in r²SCAN is typically 20 to 40% too narrow, by our tests, and can be under half the real one."]}, "run_times": {"relaxation_and_ground_state": ["The learned potential PET-MAD, first guess at the structure, which DFT may not use (18 atoms): 17 s on 4 vCPUs (AMD EPYC).", "r²SCAN single point, 2 runs (18 atoms): 19 s (32 k-points, spin-polarised) and 26 s (128 k-points) on 4 vCPUs (AMD EPYC).", "r²SCAN relaxation (18 atoms, 75 k-points, 6 steps): 7 s on 16 vCPUs (AMD EPYC).", "r²SCAN single point with band energies (18 atoms, 75 k-points, bands at 62 k-points): 15 s on 16 vCPUs (AMD EPYC).", "r²SCAN single point with band energies, 2 runs (18 atoms, 75 k-points): 21 s (bands at 6 k-points) and 25 s (bands at 23 k-points) on 4 vCPUs (AMD EPYC).", "Together these used 13 vCPU-minutes."]}}